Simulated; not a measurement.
{"material": "amorphous SiO₂/largely crystalline HfO₂ with an oxide layer of 75% Te and 25% Zr", "family": "dipole layers between amorphous silica and largely crystalline hafnia", "design": {"dopant": "Te", "codopant": "Zr", "share": 25}, "added_cations_1e14_per_cm2": {"Te": 5.44, "Zr": 1.81}, "method": "Learned potentials made this structure. NEP89 quenched the two films, and PET-MAD relaxed them, and then, with every mass set to 25 u, melted the middle of the stack at 5000 K, held it at 3200 K for 4.5 ps, cooled it to 1400 K in 9 ps and then to 100 K, and relaxed it. r²SCAN at 500 eV (PAW, Γ point, dipole correction) then relaxed it for up to 12 steps, towards 0.12 eV/Å. Atoms tagged 0 stayed where the potentials put them, and those tagged 2 moved as one body. The undoped stacks' and crystalline oxides' values were calculated beforehand in the DFT code, with the same PAW files. A threshold shift is the vacuum step of a blank, which is the same stack with a layer of HfO₂, less this stack's.", "check_against_measurements": "This method missed its check: for six elements, differences between mean shifts were 0.32 V off, where 0.25 was allowed and predicting no change gives 0.44. That supports a large change's direction, and not its size. The other quantities are unchecked. No measured shift was compared for Te. No measured shift was compared for Zr.", "limits": "There is no silicon channel, gate metal or fixed charge, and the layer was put at the interface by hand. The potentials have no explicit long-range electrostatics. PET-MAD's energies favour large dipoles more than r²SCAN's do, so it probably exaggerates differences between layers. The slab's free faces can set its gap. The melt's height is fixed by an assumed volume for each oxide, which the added thickness mostly repeats.", "note": "This is one small glass. Its step scatters from glass to glass by 0.6 to 1.2 V, depending on the layer, so only the mean of many is a prediction. A state's shares are as the DFT code divides it among the atoms, and another division would give other shares.", "zero_of_the_shifts": "The blank only adds HfO₂ to HfO₂, which should shift nothing, yet its vacuum step lies 0.26 ± 0.05 V from that of the stack with no layer, for an unknown cause. So the zero of these shifts is unsure by about that much, and those from the blank were mostly more negative than the measured ones.", "threshold_shift_of_all_cells_V": {"mean": -0.697, "standard_error": 0.067, "cells": 126, "mean_from_the_stack_with_no_layer": -0.439}, "r2SCAN": {"vacuum_step_hafnia_less_silica_eV": -0.355, "slab_gap_eV": 2.912, "highest_filled_state_shares": {"O": 0.95, "Si": 0.0, "Hf": 0.05, "Te": 0.0, "Zr": 0.0}, "lowest_empty_state_shares": {"O": 0.43, "Si": 0.0, "Hf": 0.02, "Te": 0.52, "Zr": 0.03}, "threshold_shift_V": -1.499, "largest_force_left_eV_per_angstrom": 0.23, "dopants": {"Te": {"effective_coordination_number": 3.53, "oxygen_bond_angstrom": 1.949, "share_of_its_oxygens_on_Si": 0.16, "share_of_its_oxygens_on_Hf": 0.58}, "Zr": {"effective_coordination_number": 6.17, "oxygen_bond_angstrom": 2.141, "share_of_its_oxygens_on_Si": 0.14, "share_of_its_oxygens_on_Hf": 0.71}}, "Si_O_Si_bridges": 45, "oxygens_on_one_Si": 6, "O_O_bonds": 0}, "structure_from_the_learned_potentials": {"cell_angstrom": [10.5, 10.5, 30.0], "elements": "O O O O O O O O O O Si O O Si O Si O Si Si Si O O Si O Si Si O O O O O O O O O Si Si Si Si O O O O Si Si Si Si O O O O O O Si O Si Si Si O Si Si O O O Si O O O O O O O Hf O O Hf O O O Hf Hf O Hf O Hf Hf Hf Hf O Hf O O Hf O O O Hf Hf Hf O O O O O O O O O O O O Hf Hf O Hf Hf O O O Hf O O Hf O O O O O Hf O O O O O O Hf O O Hf O O O O Hf O O O Te Te Zr Te O O O O Te O O Te O O O O O O Zr Te O", "tags": "000000101001100110010111001110000001011111110011010100101011101010111111111211222211112211212122112222211112221211221211111121212122122122112222111111111111111111111111", "positions_angstrom": [[5.554, 1.892, 6.324], [6.562, 4.452, 5.816], [10.26, 9.547, 7.761], [0.335, 1.472, 8.88], [4.855, 10.169, 7.688], [3.696, 0.195, 5.348], [8.802, 5.031, 11.756], [0.95, 10.071, 5.434], [1.069, 9.158, 13.016], [6.982, 8.707, 7.789], [5.445, 3.518, 6.618], [3.555, 7.83, 14.012], [4.442, 0.833, 11.692], [2.313, 3.588, 6.252], [0.058, 5.784, 8.027], [3.5, 7.102, 9.702], [2.818, 5.714, 12.473], [0.138, 5.9, 6.412], [1.889, 1.726, 8.484], [3.75, 7.06, 12.602], [4.656, 7.613, 8.594], [1.926, 7.191, 9.201], [0.566, 8.976, 14.555], [7.637, 3.552, 9.852], [2.177, 0.62, 5.808], [10.296, 10.442, 9.09], [6.647, 3.612, 12.385], [1.797, 0.973, 11.989], [8.965, 2.401, 11.615], [8.821, 9.131, 5.731], [3.919, 3.954, 6.16], [5.776, 3.847, 8.208], [0.394, 7.495, 6.063], [2.238, 0.575, 7.416], [6.264, 9.827, 5.548], [5.708, 10.312, 11.48], [7.304, 8.705, 6.176], [3.09, 1.652, 11.263], [0.619, 6.212, 9.484], [3.916, 0.274, 15.986], [8.83, 0.249, 9.758], [6.997, 5.954, 10.139], [3.517, 7.882, 11.161], [2.709, 4.804, 11.118], [7.601, 5.665, 6.258], [6.919, 4.729, 9.012], [8.612, 0.858, 11.258], [5.837, 9.181, 12.644], [7.612, 5.646, 7.88], [3.746, 5.504, 10.036], [9.173, 5.46, 5.812], [9.695, 0.128, 12.222], [2.057, 3.175, 7.799], [10.387, 9.056, 6.219], [0.71, 9.765, 10.29], [5.102, 0.3, 6.204], [6.469, 7.672, 12.825], [5.566, 8.991, 8.554], [1.224, 4.991, 10.424], [0.733, 10.237, 11.86], [7.96, 3.668, 11.458], [7.103, 7.134, 5.721], [5.318, 6.605, 12.475], [1.957, 2.213, 5.385], [8.375, 6.38, 10.952], [1.336, 4.87, 5.902], [5.73, 9.566, 10.049], [7.828, 7.563, 11.925], [6.036, 4.603, 15.444], [9.766, 6.843, 10.201], [2.939, 1.516, 9.67], [7.064, 0.677, 11.654], [5.038, 3.042, 19.382], [8.298, 4.495, 20.024], [10.464, 9.128, 17.896], [1.354, 7.188, 23.12], [9.653, 2.172, 16.327], [6.642, 1.708, 18.87], [8.353, 5.823, 24.596], [10.104, 4.524, 24.225], [4.856, 1.939, 23.123], [4.856, 5.82, 24.592], [10.077, 5.645, 20.523], [8.372, 1.564, 21.025], [2.986, 5.317, 20.615], [8.576, 8.35, 18.548], [6.602, 9.772, 24.222], [6.606, 4.527, 24.223], [1.115, 1.708, 20.981], [6.705, 0.496, 20.499], [6.602, 8.3, 22.83], [4.468, 2.052, 17.668], [1.353, 1.938, 23.124], [2.18, 6.637, 16.278], [1.352, 8.628, 24.645], [8.352, 0.57, 24.599], [4.741, 7.93, 18.928], [10.079, 0.328, 20.569], [10.102, 9.774, 24.223], [3.105, 3.049, 22.838], [10.104, 3.05, 22.837], [8.351, 8.629, 24.642], [4.857, 3.38, 24.649], [3.047, 6.686, 19.2], [5.098, 1.747, 20.932], [5.685, 9.254, 16.07], [7.883, 9.933, 17.292], [4.85, 0.57, 24.595], [10.104, 8.299, 22.833], [3.104, 8.301, 22.833], [1.899, 1.566, 17.656], [8.353, 7.188, 23.118], [1.418, 8.085, 19.144], [1.029, 9.484, 20.375], [4.853, 7.188, 23.118], [3.105, 4.524, 24.225], [8.399, 4.99, 17.138], [1.354, 5.819, 24.593], [10.116, 6.95, 18.955], [6.617, 5.79, 20.474], [8.37, 6.82, 21.025], [1.288, 6.874, 20.957], [1.268, 2.756, 19.362], [3.087, 3.65, 19.245], [8.354, 3.381, 24.649], [8.382, 9.637, 20.062], [10.101, 5.771, 22.637], [3.066, 3.267, 11.54], [8.354, 1.937, 23.124], [6.122, 4.622, 18.509], [1.353, 3.377, 24.652], [3.096, 0.522, 22.638], [6.802, 7.127, 18.835], [3.104, 5.773, 22.638], [10.099, 0.521, 22.639], [3.559, 8.445, 15.957], [4.853, 8.628, 24.646], [6.601, 0.522, 22.638], [6.529, 5.871, 16.914], [10.389, 4.102, 18.636], [1.351, 0.569, 24.597], [6.605, 5.772, 22.635], [6.606, 3.05, 22.835], [3.102, 9.775, 24.223], [1.193, 4.356, 20.742], [6.741, 1.725, 15.897], [5.044, 7.162, 20.841], [10.157, 2.764, 14.607], [6.456, 3.064, 14.392], [5.875, 0.57, 17.248], [3.067, 1.952, 16.171], [4.851, 7.054, 17.035], [6.829, 7.435, 14.388], [1.707, 9.275, 15.666], [8.002, 7.495, 16.599], [0.414, 6.153, 16.05], [0.039, 7.391, 14.614], [3.095, 8.858, 18.015], [8.568, 3.527, 18.309], [9.905, 9.964, 15.119], [0.586, 4.452, 15.023], [1.358, 1.462, 15.22], [5.617, 9.766, 19.134], [8.337, 3.533, 14.423], [4.938, 4.558, 20.791], [0.215, 0.4, 16.865], [7.517, 8.997, 15.47], [10.233, 1.298, 18.774]]}, "structure_after_r2SCAN": {"cell_angstrom": [10.5, 10.5, 30.0], "elements": "O O O O O O O O O O Si O O Si O Si O Si Si Si O O Si O Si Si O O O O O O O O O Si Si Si Si O O O O Si Si Si Si O O O O O O Si O Si Si Si O Si Si O O O Si O O O O O O O Hf O O Hf O O O Hf Hf O Hf O Hf Hf Hf Hf O Hf O O Hf O O O Hf Hf Hf O O O O O O O O O O O O Hf Hf O Hf Hf O O O Hf O O Hf O O O O O Hf O O O O O O Hf O O Hf O O O O Hf O O O Te Te Zr Te O O O O Te O O Te O O O O O O Zr Te O", "tags": "000000101001100110010111001110000001011111110011010100101011101010111111111211222211112211212122112222211112221211221211111121212122122122112222111111111111111111111111", "positions_angstrom": [[5.554, 1.892, 6.324], [6.562, 4.452, 5.816], [10.26, 9.547, 7.761], [0.335, 1.472, 8.88], [4.855, 10.169, 7.688], [3.696, 0.195, 5.348], [8.906, 4.982, 11.678], [0.95, 10.071, 5.434], [1.236, 9.017, 12.835], [6.982, 8.707, 7.789], [5.445, 3.518, 6.618], [3.63, 7.703, 13.962], [4.51, 0.802, 11.667], [2.313, 3.588, 6.252], [0.058, 5.784, 8.027], [3.515, 7.062, 9.679], [2.854, 5.631, 12.424], [0.138, 5.9, 6.412], [1.889, 1.726, 8.484], [3.801, 6.956, 12.551], [4.656, 7.613, 8.594], [1.945, 7.166, 9.188], [0.83, 8.754, 14.39], [7.732, 3.55, 9.755], [2.177, 0.62, 5.808], [10.296, 10.442, 9.09], [6.737, 3.579, 12.25], [1.867, 0.92, 11.949], [9.039, 2.334, 11.516], [8.821, 9.131, 5.731], [3.919, 3.954, 6.16], [5.776, 3.847, 8.208], [0.394, 7.495, 6.063], [2.238, 0.575, 7.416], [6.264, 9.827, 5.548], [5.763, 10.256, 11.493], [7.304, 8.705, 6.176], [3.15, 1.603, 11.226], [0.642, 6.194, 9.477], [4.151, 0.239, 15.675], [8.834, 0.18, 9.766], [7.024, 5.927, 10.152], [3.563, 7.814, 11.14], [2.734, 4.745, 11.062], [7.601, 5.665, 6.258], [6.919, 4.729, 9.012], [8.67, 0.781, 11.271], [5.848, 9.082, 12.617], [7.612, 5.646, 7.88], [3.762, 5.456, 9.978], [9.173, 5.46, 5.812], [9.792, 0.071, 12.207], [2.057, 3.175, 7.799], [10.387, 9.056, 6.219], [0.76, 9.749, 10.226], [5.102, 0.3, 6.204], [6.494, 7.569, 12.793], [5.566, 8.991, 8.554], [1.244, 4.948, 10.383], [0.822, 10.175, 11.8], [8.069, 3.624, 11.359], [7.103, 7.134, 5.721], [5.365, 6.497, 12.399], [1.957, 2.213, 5.385], [8.429, 6.346, 10.934], [1.336, 4.87, 5.902], [5.778, 9.559, 10.042], [7.877, 7.508, 11.922], [6.198, 4.511, 15.187], [9.808, 6.849, 10.193], [2.969, 1.483, 9.637], [7.14, 0.585, 11.728], [5.231, 2.947, 19.115], [8.472, 4.307, 19.708], [10.632, 8.935, 17.561], [1.586, 7.015, 22.82], [9.858, 1.971, 16.049], [6.868, 1.642, 18.613], [8.585, 5.649, 24.296], [10.336, 4.35, 23.925], [5.088, 1.766, 22.824], [5.088, 5.646, 24.293], [10.27, 5.46, 20.236], [8.62, 1.427, 20.722], [3.156, 5.126, 20.34], [8.806, 8.204, 18.316], [6.834, 9.598, 23.922], [6.838, 4.353, 23.923], [1.374, 1.491, 20.678], [6.955, 0.395, 20.229], [6.834, 8.126, 22.531], [4.696, 1.998, 17.351], [1.585, 1.764, 22.825], [1.868, 6.536, 16.726], [1.584, 8.455, 24.346], [8.584, 0.397, 24.3], [4.993, 7.85, 18.701], [10.347, 0.112, 20.289], [10.334, 9.6, 23.924], [3.337, 2.876, 22.539], [10.336, 2.876, 22.537], [8.583, 8.456, 24.343], [5.089, 3.206, 24.35], [3.37, 6.56, 18.998], [5.319, 1.618, 20.642], [5.95, 9.236, 15.847], [8.13, 9.838, 17.015], [5.082, 0.397, 24.295], [10.336, 8.126, 22.533], [3.336, 8.127, 22.533], [2.152, 1.414, 17.384], [8.585, 7.014, 22.818], [1.649, 7.781, 18.717], [1.174, 9.214, 19.952], [5.085, 7.014, 22.819], [3.337, 4.35, 23.926], [8.497, 4.801, 16.889], [1.586, 5.645, 24.294], [10.257, 6.743, 18.647], [6.811, 5.658, 20.175], [8.586, 6.652, 20.717], [1.49, 6.645, 20.602], [1.466, 2.575, 19.081], [3.279, 3.492, 18.982], [8.586, 3.207, 24.35], [8.587, 9.501, 19.798], [10.333, 5.597, 22.338], [3.107, 3.218, 11.493], [8.586, 1.763, 22.825], [6.228, 4.582, 18.238], [1.585, 3.204, 24.353], [3.328, 0.348, 22.339], [7.006, 7.024, 18.536], [3.336, 5.599, 22.339], [10.331, 0.348, 22.34], [3.891, 8.578, 15.784], [5.085, 8.454, 24.346], [6.833, 0.348, 22.339], [6.692, 5.814, 16.63], [10.581, 3.928, 18.319], [1.583, 0.396, 24.298], [6.837, 5.598, 22.336], [6.838, 2.877, 22.536], [3.334, 9.601, 23.924], [1.362, 4.141, 20.463], [7.024, 1.64, 15.688], [5.352, 7.079, 20.586], [10.384, 2.68, 14.398], [6.641, 2.952, 14.212], [6.116, 0.521, 17.017], [3.257, 1.896, 15.901], [5.041, 7.032, 16.756], [6.865, 7.309, 14.344], [1.941, 9.19, 15.488], [8.258, 7.404, 16.346], [0.278, 6.016, 15.961], [0.448, 7.152, 14.41], [3.341, 8.77, 17.772], [8.771, 3.337, 18.023], [10.11, 9.688, 14.926], [0.752, 4.307, 15.04], [1.571, 1.365, 14.952], [5.859, 9.692, 18.841], [8.52, 3.391, 14.195], [5.132, 4.43, 20.538], [0.444, 0.218, 16.616], [7.779, 8.928, 15.252], [10.469, 1.109, 18.501]]}, "run_times": ["melt and quench of 2 cells with the learned potential PET-MAD, 64 runs (168 atoms): 2,189 to 7,628 s each on 4 vCPUs (AMD EPYC, Intel Xeon).", "r²SCAN relaxation, 128 runs (168 atoms): 124 to 956 s each on 16 vCPUs (AMD EPYC, Intel Xeon).", "HSE06 single point, 3 runs (168 atoms): 392 to 545 s each on 16 vCPUs (AMD EPYC)."]}